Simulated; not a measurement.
{"formula": "Ti5Ni6Zn", "space_group": "Immm", "property": "optical response and colour of a metal", "method": {"name": "r²SCAN", "program": "dft", "known_error": "In our tests on 21 metals, its reflectance near 633 nm missed the measured one by 4 percentage points in the median, but by 19 to 28 in copper, TiN and AuAl₂, and in an earlier test by 38 in VN."}, "notes": ["The spectrum is that of independent particles, without local fields or spin–orbit coupling. The free electrons' damping isn't calculated, but taken as 0.1 eV. The transitions between bands are smeared by 0.1 eV, and their lifetimes, which would smooth peaks and dips, are left out.", "A reflectance is a flat surface's at normal incidence, and the colour is that of its mirror reflection in daylight. They and ε are means over polarisations. The film is free-standing and has that mean ε, and the sunlight is AM1.5G. The sphere is far smaller than the wavelength, and a value for a range is a mean over photon energy. The dip is the lowest clear local minimum from 390 to 750 nm, and its place is only rough.", "The lowest plasmon is taken as the first energy at which ε₁ rises through zero with an ε₂ under 2, or under 5 if that zero is sharp. The strongest peak of energy loss can lie far higher. Over 8 eV ε₁ often grazes zero, so the plasmon can be many eV wide, and another zero could have counted. Its energy hasn't been tested against measurement."], "values": {"unscreened_plasma_energy_of_free_electrons_eV": 3.16, "least_unscreened_plasma_energy_over_polarisations_eV": 2.68, "polarisation_of_plasmon_and_onset": "along b", "lowest_plasmon_eV": 14.79, "interband_onset_eV": null, "reflectance_percent": {"450 nm": 51, "550 nm": 45, "633 nm": 42, "650 nm": 42}, "permittivity_at_633_nm": {"ε1": 6.8, "ε2": 13}, "dip_in_reflectance": {"wavelength_nm": 630, "reflectance_percent": 42}, "interband_ε2": {"0.5 eV": 94, "0.75 eV": 51, "1 eV": 34, "1.25 eV": 21, "1.5 eV": 15, "2 eV": 13, "3 eV": 23, "5 eV": 8.4}, "colour_CIELAB": {"L*": 73, "a*": -2, "b*": -6, "C*": 6}, "sunlight_absorbed_by_an_opaque_piece_percent": 45, "daylight_through_a_10_nm_film_percent": 26, "width_of_hyperbolic_range_eV": 0.0, "absorption_of_a_small_sphere_in_water_um2_per_um3": {"400 to 700 nm": 10, "700 to 1350 nm": 7.2}, "mean_interband_ε2_from_800_to_2500_nm": 38}, "structure": {"cell": {"a": 4.18, "b": 6.03, "c": 12.545}, "sites": [["Ti", "2a", 0, 0, 0], ["Ti", "4i", 0, 0, 0.347], ["Ti", "4j", 0.5, 0, 0.1706], ["Ni", "4h", 0, 0.2804, 0.5], ["Ni", "8l", 0, 0.2315, 0.18], ["Zn", "2d", 0.5, 0, 0.5]], "relaxed_in": "r²SCAN", "starting_structure": "a calculated one from the Alexandria database"}, "ground_state": {"method": "r²SCAN", "program": "dft", "energy_above_hull_meV_per_atom": 49, "magnetic_order": "none"}, "notes_on_the_results": {"notes": ["The free electrons' plasma energy is 3.16 eV (3.2 along a, 3.5 along b and 2.7 along c). The plasmon is given for light polarised along b, where the crystal conducts best. That polarisation's ε₁ first rises through zero at 1.64 eV, but with an ε₂ of 17 that is too damped to count as a plasmon. The lowest zero that is sharp, or has little loss, is the plasmon at 14.79 eV.", "Up to 8 eV, the mean ε₂ of the transitions between bands has a local peak of 23 at 3.0 eV. For light polarised along b, the ε₂ of the transitions between bands is already over 1 at 0.3 eV, the lowest energy that is looked at, so no onset is given. A clear window, in which it stays under 1 just above the plasmon, is looked for only where the plasmon lies under 5 eV.", "Between 0.5 and 5 eV, a small sphere of it in water absorbs with its most prominent peak at 1.60 eV, where its cross-section for each volume is 11 μm² per μm³ and ε is −0.78 + 13i for the polarisation that absorbs most. By 5 eV that cross-section has risen further, to 49. The sphere's plasmon needs ε₁ near −3.5 and a small ε₂.", "From 3.13 eV to 3.65 eV, ε₁ is negative for one polarisation and positive for another, and that is the widest of several such stretches. But to count as hyperbolic it has to be larger in size than ε₂ in both, and no such range is 0.05 eV wide. Within that stretch it comes nearest at 3.20 eV, where ε is −1.7 + 22i along a, 1.5 + 21i along b and 1.1 + 22i along c."]}, "run_times": {"this_property": ["r²SCAN single point with independent-particle optics (12 atoms, 432 k-points, 196 bands, k·p interpolation between the k-points): 2.5 min on 4 vCPUs (AMD EPYC)."]}}